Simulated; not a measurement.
{"material": "amorphous SiO₂/largely crystalline HfO₂ with an oxide layer of Sr", "family": "dipole layers between amorphous silica and largely crystalline hafnia", "design": {"dopant": "Sr", "codopant": null, "share": 50}, "added_cations_1e14_per_cm2": {"Sr": 7.26}, "method": "Learned potentials made this structure. NEP89 quenched the two films, and PET-MAD relaxed them, and then, with every mass set to 25 u, melted the middle of the stack at 5000 K, held it at 3200 K for 4.5 ps, cooled it to 1400 K in 9 ps and then to 100 K, and relaxed it. r²SCAN at 500 eV (PAW, Γ point, dipole correction) then relaxed it for up to 12 steps, towards 0.12 eV/Å. Atoms tagged 0 stayed where the potentials put them, and those tagged 2 moved as one body. The undoped stacks' and crystalline oxides' values were calculated beforehand in the DFT code, with the same PAW files. A threshold shift is the vacuum step of a blank, which is the same stack with a layer of HfO₂, less this stack's.", "check_against_measurements": "This method missed its check: for six elements, differences between mean shifts were 0.32 V off, where 0.25 was allowed and predicting no change gives 0.44. That supports a large change's direction, and not its size. The other quantities are unchecked. Measured with Sr alone, in other stacks: the most negative of five caps of unknown dose (Kirsch et al., Applied Physics Letters, 2008), whose shifts were 0.25 to 0.6 V in size (Sivasubramani et al., VLSI Symposium 2007).", "limits": "There is no silicon channel, gate metal or fixed charge, and the layer was put at the interface by hand. The potentials have no explicit long-range electrostatics. PET-MAD's energies favour large dipoles more than r²SCAN's do, so it probably exaggerates differences between layers. The slab's free faces can set its gap. The melt's height is fixed by an assumed volume for each oxide, which the added thickness mostly repeats.", "note": "This is one small glass. Its step scatters from glass to glass by 0.6 to 1.2 V, depending on the layer, so only the mean of many is a prediction. A state's shares are as the DFT code divides it among the atoms, and another division would give other shares.", "zero_of_the_shifts": "The blank only adds HfO₂ to HfO₂, which should shift nothing, yet its vacuum step lies 0.26 ± 0.05 V from that of the stack with no layer, for an unknown cause. So the zero of these shifts is unsure by about that much, and those from the blank were mostly more negative than the measured ones.", "threshold_shift_of_all_cells_V": {"mean": -1.185, "standard_error": 0.085, "cells": 127, "mean_from_the_stack_with_no_layer": -0.909}, "r2SCAN": {"vacuum_step_hafnia_less_silica_eV": 0.044, "slab_gap_eV": 3.589, "highest_filled_state_shares": {"O": 0.93, "Si": 0.0, "Hf": 0.04, "Sr": 0.02}, "lowest_empty_state_shares": {"O": 0.63, "Si": 0.13, "Hf": 0.02, "Sr": 0.21}, "threshold_shift_V": -1.666, "largest_force_left_eV_per_angstrom": 0.045, "dopants": {"Sr": {"effective_coordination_number": 5.17, "oxygen_bond_angstrom": 2.503, "share_of_its_oxygens_on_Si": 0.54, "share_of_its_oxygens_on_Hf": 0.61}}, "Si_O_Si_bridges": 43, "oxygens_on_one_Si": 11, "O_O_bonds": 0}, "structure_from_the_learned_potentials": {"cell_angstrom": [10.5, 10.5, 29.0], "elements": "O Si O Si O O O Si Si Si Si O O O O O O O Si O O O O O O O O Si Si O O O Si Si Si Si O O O O O Si O Si Si O O Si O O O Si Si Si O O Si O O O O O O O O O O Si Si O O Si O O O O Hf O Hf O Hf O O O O O O O Hf O O O O Hf O Hf Hf Hf Hf Hf O O O O O O O O Hf Hf O O O O O O O O Hf Hf O O Hf O Hf O O Hf O Hf O Hf O O Hf O Hf O Hf Hf O Hf O O Sr O Sr O O O Sr Sr O O O Sr Sr Sr O Sr", "tags": "1110001101110111100011001101110100101100111100011110000000010000010000011221121111111212211212212211222212111121112221121222222221121121221211221111111111111111", "positions_angstrom": [[10.327, 3.41, 11.193], [3.962, 1.626, 12.07], [6.324, 2.66, 9.607], [8.991, 2.382, 6.382], [5.299, 9.043, 7.281], [9.316, 6.219, 5.296], [3.774, 10.432, 12.121], [9.019, 2.445, 11.538], [4.609, 7.704, 7.864], [5.346, 4.788, 16.247], [6.247, 3.138, 11.158], [1.805, 10.471, 10.389], [9.418, 9.768, 7.644], [1.436, 0.278, 13.123], [6.949, 5.693, 9.794], [5.184, 6.843, 11.787], [4.12, 5.366, 9.581], [3.86, 3.095, 8.169], [1.38, 1.75, 6.741], [6.755, 5.609, 5.289], [3.514, 2.547, 13.283], [5.013, 7.628, 9.442], [10.026, 8.776, 5.295], [5.055, 3.831, 6.03], [8.238, 7.275, 14.575], [8.565, 1.464, 10.224], [8.08, 2.36, 7.736], [5.412, 6.037, 10.381], [0.41, 4.735, 10.425], [9.61, 7.956, 12.334], [10.437, 7.407, 7.494], [5.338, 4.414, 11.407], [5.292, 5.45, 5.962], [2.692, 6.386, 6.313], [2.68, 0.975, 9.473], [8.342, 5.941, 8.922], [7.349, 9.292, 13.101], [9.665, 5.345, 9.593], [0.071, 2.704, 6.654], [8.96, 0.892, 5.678], [1.773, 4.28, 9.659], [2.101, 10.016, 11.944], [0.793, 6.069, 11.355], [0.368, 7.686, 11.35], [9.948, 10.167, 6.145], [8.339, 5.241, 7.481], [8.464, 3.611, 5.463], [7.452, 1.657, 9.023], [7.731, 3.442, 11.703], [1.743, 8.406, 11.883], [5.629, 1.784, 11.957], [4.161, 2.634, 6.647], [5.199, 0.071, 7.796], [8.218, 5.172, 5.862], [0.951, 0.298, 6.143], [2.693, 2.35, 5.976], [10.4, 7.28, 5.863], [2.547, 5.174, 7.406], [3.906, 0.121, 8.775], [10.425, 8.337, 9.904], [8.208, 7.57, 8.763], [5.4, 6.366, 7.329], [3.919, 6.022, 5.279], [6.625, 0.3, 8.504], [1.715, 1.569, 8.304], [3.319, 2.006, 10.596], [4.995, 1.237, 6.67], [9.597, 8.398, 8.494], [3.162, 4.442, 8.734], [3.12, 7.67, 7.207], [1.366, 6.71, 5.461], [8.672, 8.496, 13.573], [5.442, 9.804, 19.962], [1.867, 9.693, 23.717], [1.868, 6.195, 23.721], [0.217, 6.363, 15.659], [3.92, 4.327, 19.537], [1.865, 2.693, 23.717], [6.621, 9.93, 18.211], [0.245, 6.234, 20.05], [4.057, 1.056, 19.578], [3.096, 6.177, 19.453], [2.718, 2.644, 19.901], [5.522, 6.199, 20.068], [5.322, 1.066, 17.852], [4.272, 4.446, 21.708], [8.219, 6.27, 19.946], [9.521, 4.451, 21.706], [3.018, 7.944, 23.293], [2.944, 9.729, 19.977], [0.164, 0.783, 18.081], [9.525, 7.943, 21.708], [8.48, 7.154, 17.646], [3.014, 0.944, 23.29], [6.792, 0.946, 21.904], [9.617, 7.812, 16.125], [0.432, 9.693, 22.188], [5.682, 6.195, 22.192], [4.14, 7.932, 19.504], [9.528, 7.825, 19.491], [9.518, 0.95, 21.705], [1.547, 4.446, 21.903], [9.558, 9.697, 23.656], [9.556, 2.698, 23.657], [8.276, 9.429, 19.313], [9.56, 6.195, 23.663], [9.12, 1.672, 12.922], [0.227, 9.593, 20.075], [1.67, 9.732, 18.468], [9.514, 4.62, 19.642], [6.796, 4.447, 21.902], [7.904, 4.201, 18.429], [2.687, 0.919, 17.925], [3.015, 8.362, 17.815], [4.268, 0.945, 21.707], [7.119, 6.195, 23.72], [4.309, 9.696, 23.665], [1.041, 2.644, 16.169], [6.732, 2.652, 17.679], [8.263, 0.946, 23.289], [5.779, 7.917, 18.091], [4.309, 6.193, 23.661], [8.268, 7.944, 23.291], [1.552, 7.945, 21.901], [3.014, 4.443, 23.291], [7.116, 2.697, 23.718], [6.799, 7.944, 21.903], [5.678, 2.696, 22.191], [7.118, 9.694, 23.718], [9.412, 0.725, 19.603], [5.362, 2.735, 19.964], [5.68, 9.694, 22.192], [10.33, 2.659, 19.963], [8.004, 2.335, 16.22], [0.429, 2.696, 22.188], [6.897, 9.807, 16.264], [8.266, 4.446, 23.291], [1.543, 0.944, 21.901], [1.3, 2.673, 18.181], [0.431, 6.196, 22.192], [7.704, 1.274, 18.776], [6.829, 6.122, 18.489], [4.274, 7.951, 21.71], [4.306, 2.695, 23.66], [9.312, 4.376, 16.084], [5.527, 3.218, 15.869], [0.024, 1.057, 14.741], [2.935, 3.855, 17.74], [6.738, 5.634, 16.274], [0.25, 8.337, 17.781], [5.827, 9.121, 11.17], [7.127, 1.014, 14.401], [0.196, 4.423, 18.06], [4.219, 5.579, 15.407], [5.321, 4.637, 17.94], [3.384, 2.143, 15.826], [2.014, 6.124, 17.264], [6.004, 7.791, 15.406], [9.612, 9.326, 14.668], [3.67, 5.146, 12.954]]}, "structure_after_r2SCAN": {"cell_angstrom": [10.5, 10.5, 29.0], "elements": "O Si O Si O O O Si Si Si Si O O O O O O O Si O O O O O O O O Si Si O O O Si Si Si Si O O O O O Si O Si Si O O Si O O O Si Si Si O O Si O O O O O O O O O O Si Si O O Si O O O O Hf O Hf O Hf O O O O O O O Hf O O O O Hf O Hf Hf Hf Hf Hf O O O O O O O O Hf Hf O O O O O O O O Hf Hf O O Hf O Hf O O Hf O Hf O Hf O O Hf O Hf O Hf Hf O Hf O O Sr O Sr O O O Sr Sr O O O Sr Sr Sr O Sr", "tags": "1110001101110111100011001101110100101100111100011110000000010000010000011221121111111212211212212211222212111121112221121222222221121121221211221111111111111111", "positions_angstrom": [[10.359, 3.417, 11.154], [4.005, 1.691, 11.902], [6.367, 2.698, 9.596], [8.991, 2.382, 6.382], [5.299, 9.043, 7.281], [9.316, 6.219, 5.296], [3.82, 10.509, 12.058], [9.082, 2.409, 11.498], [4.609, 7.704, 7.864], [5.387, 4.262, 15.607], [6.315, 3.182, 11.149], [1.779, 10.624, 10.511], [9.418, 9.768, 7.644], [1.647, 0.138, 13.381], [6.947, 5.691, 9.778], [5.174, 6.873, 11.791], [4.082, 5.342, 9.65], [3.86, 3.095, 8.169], [1.38, 1.75, 6.741], [6.755, 5.609, 5.289], [3.392, 2.662, 12.967], [4.969, 7.592, 9.43], [10.026, 8.776, 5.295], [5.055, 3.831, 6.03], [8.2, 6.935, 14.006], [8.6, 1.459, 10.176], [8.08, 2.36, 7.736], [5.421, 6.001, 10.431], [0.44, 4.716, 10.356], [9.58, 7.68, 11.9], [10.437, 7.407, 7.494], [5.41, 4.456, 11.405], [5.292, 5.45, 5.962], [2.692, 6.386, 6.313], [2.674, 0.983, 9.466], [8.342, 5.941, 8.922], [7.454, 9.155, 12.639], [9.677, 5.367, 9.588], [0.071, 2.704, 6.654], [8.96, 0.892, 5.678], [1.759, 4.184, 9.58], [2.14, 10.048, 12.025], [1.008, 6.058, 11.17], [0.495, 7.654, 11.167], [9.948, 10.167, 6.145], [8.339, 5.241, 7.481], [8.464, 3.611, 5.463], [7.461, 1.658, 9.02], [7.803, 3.422, 11.7], [1.77, 8.443, 11.831], [5.664, 1.825, 11.899], [4.161, 2.634, 6.647], [5.199, 0.071, 7.796], [8.218, 5.172, 5.862], [0.951, 0.298, 6.143], [2.693, 2.35, 5.976], [10.4, 7.28, 5.863], [2.547, 5.174, 7.406], [3.906, 0.121, 8.775], [10.607, 8.402, 9.758], [8.208, 7.57, 8.763], [5.4, 6.366, 7.329], [3.919, 6.022, 5.279], [6.625, 0.3, 8.504], [1.715, 1.569, 8.304], [3.431, 2.054, 10.427], [4.995, 1.237, 6.67], [9.597, 8.398, 8.494], [3.162, 4.442, 8.734], [3.12, 7.67, 7.207], [1.366, 6.71, 5.461], [8.662, 8.224, 13.134], [5.537, 9.278, 19.284], [1.98, 9.188, 23.024], [1.981, 5.69, 23.028], [0.36, 5.83, 14.865], [4.01, 3.859, 18.89], [1.978, 2.187, 23.024], [6.692, 9.431, 17.54], [0.343, 5.739, 19.365], [4.116, 0.55, 18.91], [3.18, 5.698, 18.796], [2.824, 2.151, 19.279], [5.61, 5.689, 19.377], [5.357, 0.545, 17.203], [4.385, 3.94, 21.014], [8.293, 5.812, 19.29], [9.634, 3.946, 21.013], [3.13, 7.438, 22.599], [3.033, 9.217, 19.292], [0.193, 0.283, 17.361], [9.638, 7.438, 21.015], [8.655, 6.5, 16.958], [3.127, 0.438, 22.596], [6.906, 0.44, 21.211], [9.748, 7.23, 15.466], [0.544, 9.188, 21.494], [5.795, 5.69, 21.498], [4.251, 7.43, 18.818], [9.642, 7.307, 18.811], [9.631, 0.444, 21.012], [1.66, 3.94, 21.21], [9.671, 9.192, 22.962], [9.669, 2.192, 22.964], [8.411, 8.909, 18.507], [9.673, 5.69, 22.97], [9.211, 1.577, 12.826], [0.324, 9.095, 19.374], [1.768, 9.219, 17.784], [9.568, 4.143, 18.976], [6.91, 3.941, 21.208], [7.94, 3.709, 17.843], [2.712, 0.445, 17.29], [3.133, 7.875, 17.12], [4.381, 0.439, 21.014], [7.232, 5.689, 23.027], [4.422, 9.191, 22.972], [1.055, 2.292, 15.614], [6.708, 2.175, 17.191], [8.376, 0.44, 22.596], [5.89, 7.411, 17.403], [4.422, 5.687, 22.967], [8.381, 7.439, 22.598], [1.665, 7.439, 21.208], [3.127, 3.937, 22.598], [7.228, 2.192, 23.025], [6.912, 7.438, 21.21], [5.791, 2.191, 21.498], [7.231, 9.188, 23.025], [9.478, 0.211, 18.918], [5.484, 2.243, 19.239], [5.793, 9.188, 21.499], [10.419, 2.158, 19.27], [8.068, 1.85, 15.767], [0.542, 2.19, 21.495], [6.894, 9.347, 15.591], [8.379, 3.94, 22.598], [1.656, 0.439, 21.207], [1.363, 2.23, 17.59], [0.544, 5.691, 21.498], [7.726, 0.765, 18.212], [6.926, 5.616, 17.807], [4.387, 7.445, 21.017], [4.418, 2.189, 22.966], [9.364, 3.875, 15.394], [5.536, 2.685, 15.247], [-0.264, 0.587, 14.822], [3.002, 3.379, 17.13], [6.787, 5.099, 15.577], [0.375, 7.808, 17.078], [5.762, 9.144, 11.013], [6.995, 0.769, 14.012], [0.248, 3.978, 17.412], [4.229, 5.15, 14.913], [5.403, 4.133, 17.295], [3.27, 1.599, 15.152], [2.084, 5.612, 16.633], [5.954, 7.274, 14.727], [9.737, 8.865, 14.195], [3.334, 5.081, 12.662]]}, "run_times": ["melt and quench of 2 cells with the learned potential PET-MAD, 64 runs (160 atoms): 2,060 to 5,392 s each on 4 vCPUs (AMD EPYC, Intel Xeon).", "r²SCAN relaxation, 127 runs (160 atoms): 83 to 706 s each on 16 vCPUs (AMD EPYC, Intel Xeon).", "HSE06 single point, 4 runs (160 atoms): 406 to 810 s each on 16 vCPUs (AMD EPYC, Intel Xeon)."]}